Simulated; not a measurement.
{"material": "amorphous SiO₂/largely crystalline HfO₂ with an oxide layer of C, at 10.9×10¹⁴ cations/cm²", "family": "thinner and thicker dipole layers between amorphous silica and largely crystalline hafnia", "design": {"dopant": "C", "codopant": null, "share": 50, "cations": 12}, "added_cations_1e14_per_cm2": {"C": 10.88}, "method": "Learned potentials made this structure. NEP89 quenched the two films, and PET-MAD relaxed them, and then, with every mass set to 25 u, melted the middle of the stack at 5000 K, held it at 3200 K for 4.5 ps, cooled it to 1400 K in 9 ps and then to 100 K, and relaxed it. r²SCAN at 500 eV (PAW, Γ point, dipole correction) then relaxed it for up to 12 steps, towards 0.12 eV/Å. Atoms tagged 0 stayed where the potentials put them, and those tagged 2 moved as one body. The undoped stacks' and crystalline oxides' values were calculated beforehand in the DFT code, with the same PAW files. A threshold shift is the vacuum step of a blank, which is the same stack with a layer of HfO₂, less this stack's. In trials with C alone, at eight cations a cell, no chain of bonds joined the silica to the hafnia in 12 of 16 cells. The shift of such a cell is that of two separate faces with the oxide between them, and not of a bonded gate stack. About half of the carbon was free CO₂. The blank's layer has as many cations as this one. What HSE06 adds to the blank is taken from a blank with eight. No cell was tested for whether bonds still join the silica to the hafnia.", "check_against_measurements": "At this dose the method failed its check. With La, Al and Y, mean shifts from the blank were 0.37 V off, where predicting no shift gives 0.29, though the three came out in the measured order. From the stack with no layer, which wasn't the check's zero, they were 0.20 V off. The measured values were interpolated or scaled from other doses, and the other elements and quantities are unchecked at this one. No measured shift was compared for C.", "limits": "There is no silicon channel, gate metal or fixed charge, and the layer was put at the interface by hand. The potentials have no explicit long-range electrostatics. PET-MAD's energies favour large dipoles more than r²SCAN's do, so it probably exaggerates differences between layers. The slab's free faces can set its gap. The melt's height is fixed by an assumed volume for each oxide, which the added thickness mostly repeats.", "note": "This is one small glass. Its step scatters from glass to glass by 0.6 to 1.2 V, depending on the layer, so only the mean of many is a prediction. A state's shares are as the DFT code divides it among the atoms, and another division would give other shares.", "zero_of_the_shifts": "The blank only adds HfO₂ to HfO₂, which should shift nothing, yet its vacuum step lies 0.41 ± 0.05 V from that of the stack with no layer, for an unknown cause. So the zero of these shifts is unsure by about that much, and those from the blank were mostly more negative than the measured ones.", "r2SCAN": {"vacuum_step_hafnia_less_silica_eV": 1.53, "slab_gap_eV": 2.466, "highest_filled_state_shares": {"O": 0.95, "Si": 0.0, "Hf": 0.05, "C": 0.0}, "lowest_empty_state_shares": {"O": 0.62, "Si": 0.38, "Hf": 0.0, "C": 0.01}, "threshold_shift_V": -2.541, "largest_force_left_eV_per_angstrom": 0.604, "dopants": {"C": {"effective_coordination_number": 2.0, "oxygen_bond_angstrom": 1.162, "share_of_its_oxygens_on_Si": 0.0, "share_of_its_oxygens_on_Hf": 0.08}}, "Si_O_Si_bridges": 47, "oxygens_on_one_Si": 1, "O_O_bonds": 0}, "structure_from_the_learned_potentials": {"cell_angstrom": [10.5, 10.5, 32.0], "elements": "O O Si O O O O O O Si Si O Si Si Si O O O Si O O O Si O O O Si Si O O Si O O O Si O Si O O Si O O O O O Si O Si O Si Si O O Si Si Si O O O O O Si O O O O Si Si O O O O Hf O O Hf Hf O O Hf O O O Hf O O O O O O O O O Hf O O O Hf Hf O O Hf O Hf O O Hf O Hf O Hf O O O Hf O Hf Hf O O O O O Hf Hf O Hf Hf Hf Hf O O O O O O Hf O O O O Hf O O O O C O O O O O C C C C O O O O O C O C C O C O O O C O O O O C C O O O", "tags": "011110111000001011111011111000010110111000100010011000110110111011010101211221211111222112112222112221111222212121111222221121121111112211222222111111111111111111111111111111111111", "positions_angstrom": [[4.499, 5.243, 7.956], [1.935, 2.38, 9.546], [5.129, 3.821, 12.005], [3.197, 6.256, 12.344], [3.633, 8.808, 11.896], [5.368, 9.921, 7.786], [6.463, 4.728, 12.17], [0.226, 1.833, 11.563], [9.556, 4.173, 12.067], [0.792, 3.009, 8.607], [7.914, 2.068, 6.332], [8.447, 5.785, 8.466], [2.76, 0.124, 5.592], [0.438, 2.083, 5.822], [9.247, 6.367, 9.749], [2.792, 8.955, 5.178], [0.081, 5.597, 10.348], [9.753, 7.918, 9.727], [0.006, 5.531, 12.025], [8.245, 6.4, 11.072], [1.207, 9.149, 10.962], [0.823, 3.657, 5.437], [4.122, 7.315, 11.565], [6.118, 1.029, 9.791], [9.246, 9.473, 11.791], [8.104, 2.187, 11.146], [1.785, 2.083, 11.133], [3.788, 9.513, 7.979], [1.086, 4.467, 7.888], [6.609, 2.054, 5.327], [2.963, 7.455, 6.009], [3.897, 6.828, 10.013], [4.731, 3.863, 5.702], [5.576, 2.28, 12.005], [4.691, 5.497, 9.51], [4.02, 1.155, 5.173], [2.668, 4.757, 12.652], [10.41, 7.168, 12.284], [5.725, 7.216, 11.901], [8.201, 5.135, 7.009], [9.337, 1.757, 5.579], [6.716, 5.608, 6.44], [8.44, 10.024, 14.402], [8.079, 3.522, 7.036], [2.84, 0.066, 7.211], [6.01, 0.874, 8.202], [6.247, 5.817, 9.747], [5.057, 2.26, 5.86], [9.622, 5.495, 6.238], [9.559, 2.872, 11.076], [6.698, 1.404, 11.242], [3.342, 8.028, 7.486], [1.396, 0.926, 5.132], [5.08, 5.308, 6.427], [2.702, 9.755, 10.966], [6.702, 6.062, 11.28], [7.493, 1.018, 7.523], [2.653, 0.78, 11.525], [4.07, 4.093, 13.23], [1.676, 6.366, 6.026], [4.432, 4.252, 10.558], [8.237, 10.001, 12.902], [9.92, 3.136, 9.5], [4.261, 6.503, 5.629], [3.397, 9.717, 9.525], [6.334, 3.123, 15.765], [0.707, 5.04, 6.376], [10.31, 8.401, 11.202], [0.707, 1.94, 7.404], [2.235, 3.483, 11.751], [5.08, 1.998, 7.472], [6.95, 0.07, 12.129], [9.088, 4.676, 25.329], [5.588, 10.183, 23.167], [5.587, 2.21, 23.011], [3.837, 2.089, 26.435], [7.337, 2.09, 26.437], [2.071, 10.193, 23.203], [5.586, 6.038, 26.81], [2.085, 8.92, 21.636], [2.092, 7.463, 23.043], [5.568, 7.463, 22.988], [9.5, 2.012, 16.312], [9.08, 8.908, 21.529], [0.333, 8.812, 25.053], [9.089, 3.234, 26.859], [3.836, 8.811, 25.05], [3.867, 4.963, 21.248], [7.304, 7.767, 21.209], [3.84, 6.09, 24.851], [7.319, 4.97, 21.26], [9.086, 2.205, 22.97], [7.331, 8.81, 25.052], [9.081, 9.924, 25.336], [7.334, 6.092, 24.851], [9.082, 0.79, 26.809], [10.296, 7.59, 15.51], [0.346, 6.334, 22.702], [5.584, 9.928, 25.339], [7.341, 3.561, 25.043], [2.086, 3.231, 26.853], [0.329, 1.088, 22.674], [2.077, 2.698, 15.239], [5.587, 3.677, 21.621], [9.095, 4.929, 23.178], [0.337, 6.092, 24.85], [5.589, 4.678, 25.328], [5.585, 0.793, 26.816], [0.333, 7.335, 26.439], [9.09, 10.169, 23.157], [3.835, 7.336, 26.439], [4.72, 6.641, 17.296], [9.08, 8.48, 26.864], [5.585, 4.938, 23.205], [9.097, 3.676, 21.565], [2.084, 4.929, 23.162], [7.328, 6.354, 22.709], [0.335, 2.088, 26.433], [2.084, 6.036, 26.806], [3.839, 3.56, 25.041], [2.085, 0.789, 26.806], [0.332, 0.841, 24.85], [3.804, 7.772, 21.185], [7.34, 1.082, 22.684], [7.331, 7.335, 26.44], [0.304, 6.745, 18.299], [2.08, 3.686, 21.532], [2.084, 9.923, 25.334], [5.591, 8.924, 21.565], [3.833, 6.344, 22.703], [3.871, 2.516, 21.158], [7.318, 2.523, 21.18], [3.934, 2.617, 17.939], [0.348, 10.207, 21.201], [3.842, 0.841, 24.852], [2.084, 8.479, 26.862], [3.837, 1.102, 22.691], [7.345, 10.211, 21.214], [7.332, 0.841, 24.853], [0.337, 3.561, 25.039], [5.582, 8.482, 26.868], [2.088, 4.675, 25.328], [9.085, 6.038, 26.808], [5.587, 3.236, 26.854], [0.324, 2.518, 21.162], [1.162, 5.151, 13.143], [3.133, 3.176, 18.547], [5.311, 1.127, 15.176], [6.39, 4.12, 18.663], [8.44, 5.64, 14.387], [1.827, 8.686, 15.292], [0.388, 7.759, 21.197], [7.236, 9.722, 16.885], [0.695, 0.342, 18.006], [8.229, 5.727, 15.52], [9.997, 3.036, 16.515], [3.798, 10.219, 21.235], [0.156, 9.852, 17.748], [7.01, 8.63, 16.572], [3.109, 9.049, 18.388], [9.094, 7.458, 22.951], [4.204, 9.03, 18.741], [2.761, 4.815, 15.89], [9.958, 7.396, 18.723], [5.83, 2.119, 15.469], [0.33, 4.97, 21.225], [7.525, 4.031, 18.851], [2.312, 3.76, 19.134], [5.313, 9.029, 19.104], [7.413, 0.302, 17.265], [0.807, 8.141, 15.394], [8.018, 5.78, 16.661], [1.244, 1.328, 18.264], [2.088, 2.209, 22.937], [10.49, 4.065, 16.728], [2.413, 3.757, 15.567], [5.081, 6.486, 16.203], [9.094, 8.059, 19.149], [5.438, 6.325, 15.114], [8.669, 3.913, 19.047]]}, "structure_after_r2SCAN": {"cell_angstrom": [10.5, 10.5, 32.0], "elements": "O O Si O O O O O O Si Si O Si Si Si O O O Si O O O Si O O O Si Si O O Si O O O Si O Si O O Si O O O O O Si O Si O Si Si O O Si Si Si O O O O O Si O O O O Si Si O O O O Hf O O Hf Hf O O Hf O O O Hf O O O O O O O O O Hf O O O Hf Hf O O Hf O Hf O O Hf O Hf O Hf O O O Hf O Hf Hf O O O O O Hf Hf O Hf Hf Hf Hf O O O O O O Hf O O O O Hf O O O O C O O O O O C C C C O O O O O C O C C O C O O O C O O O O C C O O O", "tags": "011110111000001011111011111000010110111000100010011000110110111011010101211221211111222112112222112221111222212121111222221121121111112211222222111111111111111111111111111111111111", "positions_angstrom": [[4.499, 5.243, 7.956], [1.941, 2.389, 9.54], [5.14, 3.805, 12.01], [3.242, 6.233, 12.351], [3.626, 8.799, 11.893], [5.368, 9.921, 7.786], [6.457, 4.734, 12.173], [0.249, 1.84, 11.563], [9.565, 4.17, 12.062], [0.792, 3.009, 8.607], [7.914, 2.068, 6.332], [8.447, 5.785, 8.466], [2.76, 0.124, 5.592], [0.438, 2.083, 5.822], [9.257, 6.362, 9.747], [2.792, 8.955, 5.178], [0.092, 5.579, 10.331], [9.759, 7.91, 9.733], [0.03, 5.518, 12.008], [8.256, 6.385, 11.059], [1.191, 9.165, 10.98], [0.823, 3.657, 5.437], [4.136, 7.314, 11.569], [6.123, 1.047, 9.788], [9.206, 9.434, 11.816], [8.119, 2.161, 11.158], [1.804, 2.086, 11.131], [3.788, 9.513, 7.979], [1.086, 4.467, 7.888], [6.609, 2.054, 5.327], [2.963, 7.455, 6.009], [3.898, 6.813, 10.02], [4.731, 3.863, 5.702], [5.604, 2.27, 12.013], [4.697, 5.488, 9.516], [4.02, 1.155, 5.173], [2.693, 4.746, 12.662], [10.418, 7.146, 12.267], [5.747, 7.246, 11.868], [8.201, 5.135, 7.009], [9.337, 1.757, 5.579], [6.716, 5.608, 6.44], [8.117, 9.447, 14.369], [8.079, 3.522, 7.036], [2.84, 0.066, 7.211], [6.01, 0.874, 8.202], [6.252, 5.806, 9.755], [5.057, 2.26, 5.86], [9.622, 5.495, 6.238], [9.565, 2.854, 11.081], [6.715, 1.379, 11.252], [3.342, 8.028, 7.486], [1.396, 0.926, 5.132], [5.08, 5.308, 6.427], [2.697, 9.75, 10.973], [6.712, 6.066, 11.289], [7.493, 1.018, 7.523], [2.667, 0.78, 11.51], [4.074, 4.052, 13.232], [1.676, 6.366, 6.026], [4.454, 4.233, 10.554], [8.07, 9.753, 12.892], [9.918, 3.12, 9.498], [4.261, 6.503, 5.629], [3.381, 9.704, 9.522], [6.289, 3.453, 15.348], [0.707, 5.04, 6.376], [10.301, 8.404, 11.214], [0.707, 1.94, 7.404], [2.253, 3.49, 11.735], [5.08, 1.998, 7.472], [6.907, 0.024, 12.116], [8.429, 4.546, 25.58], [4.924, 10.052, 23.41], [4.926, 2.08, 23.263], [3.177, 1.96, 26.685], [6.677, 1.96, 26.687], [1.426, 10.064, 23.433], [4.926, 5.909, 27.06], [1.417, 8.781, 21.869], [1.424, 7.333, 23.264], [4.921, 7.33, 23.223], [8.791, 1.9, 14.802], [8.416, 8.792, 21.816], [-0.327, 8.683, 25.304], [8.43, 3.104, 27.109], [3.177, 8.682, 25.301], [3.19, 4.812, 21.484], [6.667, 7.614, 21.419], [3.181, 5.96, 25.101], [6.661, 4.824, 21.462], [8.42, 2.082, 23.229], [6.671, 8.681, 25.302], [8.422, 9.795, 25.587], [6.675, 5.962, 25.101], [8.422, 0.66, 27.059], [10.334, 6.993, 15.457], [-0.324, 6.199, 22.945], [4.925, 9.798, 25.59], [6.681, 3.432, 25.293], [1.426, 3.102, 27.103], [-0.326, 0.954, 22.942], [1.79, 1.942, 14.9], [4.926, 3.532, 21.86], [8.423, 4.806, 23.405], [-0.323, 5.963, 25.1], [4.93, 4.548, 25.578], [4.926, 0.664, 27.066], [-0.326, 7.205, 26.69], [8.424, 10.055, 23.41], [3.175, 7.206, 26.69], [3.772, 7.004, 17.026], [8.421, 8.35, 27.114], [4.932, 4.812, 23.428], [8.443, 3.53, 21.813], [1.429, 4.808, 23.408], [6.678, 6.201, 22.937], [-0.325, 1.959, 26.684], [1.425, 5.906, 27.056], [3.179, 3.43, 25.291], [1.425, 0.66, 27.057], [-0.327, 0.712, 25.1], [3.155, 7.623, 21.415], [6.678, 0.952, 22.944], [6.672, 7.206, 26.691], [-0.622, 6.894, 18.455], [1.418, 3.538, 21.823], [1.425, 9.794, 25.585], [4.941, 8.776, 21.832], [3.173, 6.204, 22.944], [3.209, 2.357, 21.399], [6.659, 2.368, 21.413], [3.118, 1.943, 18.333], [-0.31, 10.066, 21.475], [3.183, 0.712, 25.102], [1.425, 8.349, 27.112], [3.18, 0.954, 22.946], [6.675, 10.07, 21.477], [6.672, 0.712, 25.103], [-0.323, 3.432, 25.289], [4.922, 8.353, 27.119], [1.429, 4.546, 25.578], [8.426, 5.908, 27.058], [4.928, 3.106, 27.104], [-0.329, 2.364, 21.424], [1.182, 5.15, 13.128], [2.371, 2.625, 18.888], [4.98, 1.534, 15.315], [5.921, 3.717, 18.695], [7.821, 6.538, 13.971], [1.71, 8.199, 14.787], [-0.301, 7.609, 21.412], [6.789, 9.908, 17.005], [-0.193, 0.276, 17.225], [7.653, 6.325, 15.097], [9.31, 2.904, 15.094], [3.153, 10.073, 21.478], [-0.472, 9.681, 16.949], [6.373, 8.843, 16.802], [2.306, 9.142, 18.806], [8.429, 7.333, 23.213], [3.426, 9.078, 19.081], [2.648, 3.863, 15.886], [9.228, 7.712, 18.933], [5.637, 2.49, 15.342], [-0.317, 4.818, 21.48], [7.035, 3.686, 19.006], [1.573, 3.342, 19.354], [4.576, 9.015, 19.284], [7.201, 0.474, 17.238], [0.764, 7.602, 15.122], [7.494, 6.087, 16.213], [0.097, 1.373, 17.481], [1.438, 2.083, 23.209], [9.843, 3.898, 15.387], [2.218, 2.895, 15.404], [4.257, 6.898, 15.975], [8.538, 8.562, 19.358], [4.729, 6.78, 14.917], [8.175, 3.656, 19.268]]}, "run_times": ["melt and quench of 2 cells with the learned potential PET-MAD, 64 runs (180 atoms): 2,877 to 6,051 s each on 4 vCPUs (AMD EPYC, Intel Xeon).", "r²SCAN relaxation, 117 runs (180 atoms): 285 to 1,718 s each on 16 vCPUs (AMD EPYC, Intel Xeon).", "HSE06 single point, 3 runs (180 atoms): 545 to 676 s each on 16 vCPUs (AMD EPYC).", "r²SCAN relaxation, 4 runs (180 atoms): 902 to 1,943 s each on 16 vCPUs (AMD EPYC, Intel Xeon)."]}